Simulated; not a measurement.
{"title": "Selective deposition: Hf(NMe₂)₄ [tetrakis(dimethylamido)hafnium] on a layer of the inhibitor APTES [(3-aminopropyl)triethoxysilane] on amorphous Si₃N₄ with 4.3 NH₂ and 4.3 NH per nm²", "layer": {"each_molecule_binds_by": "APTES → SiC₉H₂₂NO₃* + H*", "molecules_in_the_full_cell": 2, "molecules_per_nm2": 1.7, "note": "The layer is taken as given here, whether or not it would form and last at a process's temperature."}, "notation": "A star marks what is bound to the surface, and an inhibitor's group is written as its formula in square brackets.", "series": [{"series": "Selective deposition: Hf(NMe₂)₄ [tetrakis(dimethylamido)hafnium] on a layer of APTES [(3-aminopropyl)triethoxysilane] on each surface", "what_changes": "the surface"}, {"series": "Selective deposition: each precursor on a layer of APTES [(3-aminopropyl)triethoxysilane] on amorphous Si₃N₄ with 4.3 NH₂ and 4.3 NH per nm²", "what_changes": "the precursor"}, {"series": "Selective deposition: Hf(NMe₂)₄ [tetrakis(dimethylamido)hafnium] on a layer of each inhibitor on amorphous Si₃N₄ with 4.3 NH₂ and 4.3 NH per nm²", "what_changes": "the inhibitor"}], "method": {"slab": "The slab was cut from a glass that learned NEP potentials quenched from the melt, and that r²SCAN+rVV10 relaxed to zero stress. Its lower part is held, and the cut bonds there are capped with H. The learned PET-MAD-S 1.6 annealed both the glass and the slab's top, and r²SCAN+rVV10 then chose among several forms. Learned potentials proposed the layer's packing. For this record DFT relaxed all but the 39 held atoms of the slab's 179 (Si₃₃C₁₈H₇₄N₄₈O₆), in a periodic cell of 10.73 by 10.87 Å at 87° (1.16 nm²) that is 32.5 Å high. Those atoms and that height are the full layer's.", "dft": "Plane-wave PAW DFT, with a cutoff of 540 eV (around which the plane waves fade out), the Γ point alone, Gaussian smearing of 0.01 eV and a dipole correction. Each gas is one molecule in a box, at the same cutoff. Structures were converged on r²SCAN+rVV10's own forces, to 0.05 eV/Å, or at worst 0.1, unless a doubt says otherwise, by our optimiser, in which a learned potential only chooses the next point. Each energy is then a single point with a search for lower electronic states, magnetic ones included. The values in HSE06-D3(BJ), optB88-vdW, rev-vdW-DF2 and ωB97M-V are such single points on r²SCAN+rVV10's structures, and not those methods' own minima or saddles.", "search": "The structures were proposed by the potential PET-MAD (PET-MAD-S 1.6, learned from r²SCAN without spin), with D3(BJ) added. For binding, the whole precursor was dropped on the layer from up to 30 starts, and the lowest were briefly annealed with the layer. A reaction's own start counts as bound too, unless the potential's way in to it has a hump that would hinder it. A lower start behind such a hump is noted, or listed as a reaction if it binds by over 1.8 eV. Each search's energies count from the lowest, in DFT, of a few forms of the layer alone, among them any lower one that it had itself made. These reactions were searched, unless a note says otherwise: the sort that is fastest on the clean face and up to two others, at the roomiest places that the layer leaves, and the likeliest of a few sorts of attack on the inhibitor. For each, the precursor was lowered into the layer from up to 30 starts, held with its bonds half made, and annealed. The lowest structures were climbed to saddles, or scanned along those bonds. Where the top was low, the precursor was also drawn back out by stages, to look for a higher point on its way in. DFT then converged the best path's top and its products, but didn't follow the path between them. A saddle has a negative curvature in DFT along the reacting bonds, and may have soft unstable motions besides. Where none was reached, the top is a structure that springs held, without the springs' energy, which can lie above or below the true saddle. Where the way in has a top too, the values are for the one whose free energy at 500 K is estimated to be higher, and each rate takes whichever is higher by its own method and temperature. Where DFT's top came out low enough for the way in to matter, that way was searched again, and its hump is given if DFT has it over 0.1 eV above the top. A second learned potential also annealed some of the best structures, and its structure is used where DFT found that clearly lower. Where that had lowered a saddle much, its products were also relaxed from there, and are given if they're clearly lower. A lower pose or path, or another reaction altogether, may exist.", "states": "All of these are r²SCAN+rVV10's, unless a key names another method. An atom's number is its place in the cell, and a bonded neighbour is any atom within about 1.3 times the sum of the covalent radii, which at a saddle can be a mere contact. Energies count from the surface before the step, with any arriving gas far away. A slab's gap and edges are those of the whole thin slab at its k-points, surface states and underside included, so they aren't the material's own. The dipole is the whole cell's, and is positive where its positive end is on top. The room above a site is the mean distance to the inhibitors' nearest heavy atom from points 1.5, 3 and 4.5 Å above it, each counted up to 6 Å. Positions are those of the precursor and the atoms that hold it, with the vacuum along +z.", "rates": "Rates are by transition-state theory, from each named method's energies on r²SCAN+rVV10's structures, with a value for each temperature. The spread is the range of the methods' logarithms. rev-vdW-DF2 and optB88-vdW are close kin, so their agreement shows little. Gases are ideal, with their translation, rigid rotation, symmetry number and spin. Calculated vibrations are r²SCAN+rVV10's harmonic ones, of the whole molecule and of the surface's light atoms that it engages. A small imaginary one counts as real, and any under 50 cm⁻¹ is raised to that. Estimated vibrations come from a rule of ours, which turns a gas's rigid motions into soft vibrations and is fitted to calculated ones, so their prefactors are only typical ones. On 919 calculated states, most of them outside that fit, it misses the free energy's thermal part by 12% on average (about 13-fold in a rate at 280 °C), and by far more with bulky ligands, so it's shifted to match a like calculated state where there is one. For a bulky precursor that is bonded or reacting on an insulator's layer, that shift instead comes from fits of ours to how tightly its structure is held, made on about 4,000 calculated states. With each face left out in turn, they miss those states' thermal part by 5% on average (about threefold in a rate at 250 °C). They're less sure in the most crowded states, and at a top that is no saddle. Every site is taken to cover 0.2 nm², to match the calculated one, to ignore its neighbours and to trap each molecule that strikes it while it's empty. Desorption follows from that by detailed balance. “At once” marks a constant over kT/h, about 10¹³ s⁻¹, where this theory fails and no spread is given. A reaction's rate is how fast an unreacted site is converted for good, if that were its only reaction. A product can fall back until its by-product leaves, or until a further step uses it up, which is assumed to take a second. Only the time that a site spends unreacted is counted, so a rate can exceed that step's. The rate includes the wait for a molecule, so it can't exceed the collisions, and methods that all reach that limit may still differ on the barrier. Tunnelling, other conformers and a weakly bound molecule's free gliding are left out, so the spread isn't the whole error. These are single steps on an ideal face, and not rates of growth."}, "known_errors": ["This method's transition states missed our check against measurements: r²SCAN+rVV10 put 18 of 19, mostly of small molecules on silicon and metals, lower against the gas than experiments do, and was off by 0.38 eV on average (76% of their mean size, or 3.7 decades in a rate at 250 °C), and rev-vdW-DF2 by 0.30 eV (59%). A second check judged r²SCAN+rVV10's mean errors by pass marks that we fixed beforehand. Its measurements are mostly of small molecules, and its desorptions mostly of weakly bound ones, near 200 K. The 55 free-energy barriers to desorption from metals were 22% off, mostly too high, which passes, but is no better than guessing one value for all (rev-vdW-DF2 was 30% off, mostly too low, and misses). Without Au and Ag r²SCAN+rVV10's error is 32%, which would miss. The 31 on bare oxides and graphite were 18% off, which passes (rev-vdW-DF2 was 29% off, and misses). The 20 prefactors of desorption were 1.5 decades off, mostly too high, which only just passes, but is no better than guessing one value for all. The 16 free-energy barriers to a first reaction on metals were 26% off, mostly too low, which misses (rev-vdW-DF2 was 26% off, mostly too low, and misses). The 14 free-energy barriers to a layer's decomposition on metals were 51% off, mostly too high, which misses, and is no better than guessing one value for all (rev-vdW-DF2 was 50% off, and misses). The worst was four times too high, in a perfect layer that left its fragments no free site, and 3 more layers gave no value. The 10 chances that a precursor reacts at a collision were 4.2 decades off, too high in 8, which misses, and is no better than guessing one value for all (rev-vdW-DF2 was 4.0 decades off, too high in 8, and misses). About half of those references are our estimates from the dose that saturates a face, whereas the calculation is for its best site. The 12 chances that H₂ or CH₄ reacts at a collision with a metal were 1.6 decades off, too high in 12, which passes (rev-vdW-DF2 was 1.0 decades off, too high in 10, and passes). The 43 full layers' densities were 27% off, which misses. On metals the outcome was right for 42 of 43 molecules that react on heating, and 18 of 27 that leave whole, which misses. Another 5 of its slowest cases hadn't ended. No rate was checked for a precursor of Mo, Ru or Hf, on a native oxide, or for any precursor on a layer.", "The layer is one packing in a small periodic cell, on an ideal slab, and a missing molecule repeats in every cell. A real layer has a range of gaps, and boundaries and dirt, and can spread aside to make room. A co-reactant can also change it, as by hydrolysing a silane's remaining ligands. So these numbers don't say whether a real film grows. No barrier in a layer has been checked against a measurement.", "Forty cases on layers were searched again, from another seed and with twice the effort. In r²SCAN+rVV10, 76 bound states moved by 0.06 eV on average (5% of the binding), and three were lower by 0.2 to 0.9 eV. 126 reactions' tops moved by 0.15 eV (13% of their mean distance from the gas's level): 12 were lower by 0.2 to 1.3 eV, and 14 higher by 0.2 to 1.0. So the fastest rate at 250 °C moved over a hundredfold on 17 of 75 faces. Both searches share their potentials and their rules for sites, and can miss the same path.", "Outside the rates, energies are electronic ones, extrapolated to no smearing, with no zero-point, thermal or entropy terms and no spin–orbit coupling. They hold for this slab and coverage, and the slab's size wasn't varied for this case.", "These are calculated steps on ideal slabs, and no forecast of whether or where a film grows, even where the methods agree. A rule that we built on such steps called 22 of 50 published cases of selective deposition rightly (44%), where always saying “no selectivity” gets 25.", "The Si₃N₄ slab isn't in its lowest form. The values here count from the slab as it was prepared, unless they say otherwise."], "doubts": ["This is one patch of 1.2 nm² of one glass, whose sites differ from each other and from other patches'. Its top has tetrahedra that share an edge, which may be unusually reactive."], "on_the_full_layer": {"the_layer_alone": {"room_above_the_roomiest_site_Å": 3.5, "gap_eV": {"r²SCAN+rVV10": 3.92, "HSE06-D3(BJ)": 4.49}, "band_edges_from_the_vacuum_eV": {"r²SCAN+rVV10": {"highest_filled": -4.48, "lowest_empty": -0.56}, "HSE06-D3(BJ)": {"highest_filled": -5.11, "lowest_empty": -0.61}}, "dipole_e_Å": 0.53}, "binding": {"value": {"quantity": "adsorption energy of the whole precursor, which is negative where it binds", "eV": {"r²SCAN+rVV10": -0.95, "HSE06-D3(BJ)": -0.85, "optB88-vdW": -1.28, "rev-vdW-DF2": -0.79, "ωB97M-V": -1.08}, "agreement": "The slab's 5 methods with dispersion agree on the sign, and span 0.49 eV, or 52% of r²SCAN+rVV10's value."}, "held_by": "bonding of its Hf to an inhibitor's O", "shortest_distances_Å": {"its Hf to an inhibitor's O": 2.46}, "height_of_its_Hf_above_the_undisturbed_layer's_highest_heavy_atom_Å": -1.0, "bader_charge_of_the_bound_molecule_e": 0.02, "notes_on_the_results": {"doubts": ["The search met a form of the layer that lies 0.24 eV below the one that it was given, and its energies count from that."]}}, "reactions": [{"sort": "exchange of its NMe₂ with the face's N–H", "equation": "N–H* + Hf(NMe₂)₄ → N–Hf(NMe₂)₃* + HNMe₂"}, {"sort": "an attack at the inhibitor's own N–H", "equation": "[C₉H₂₁NO₃Si]H* + Hf(NMe₂)₄ → [C₉H₂₁NO₃Si]Hf(NMe₂)₃* + HNMe₂", "outcome": "DFT converged a saddle. On the way in between the inhibitors, the potential found no hump that lay above both its own top of the reaction and a level 1.1 eV under the gas.", "doubts": ["Some of these results are doubtful; see the notes after them."], "values": [{"quantity": "energy of the saddle, from the layer and the gas apart", "eV": {"r²SCAN+rVV10": -0.25, "HSE06-D3(BJ)": -0.13, "optB88-vdW": -0.34, "rev-vdW-DF2": 0.12, "ωB97M-V": -0.41}, "agreement": "The slab's 5 methods with dispersion disagree on the sign, and span 0.53 eV, or 212% of r²SCAN+rVV10's value."}, {"quantity": "barrier, from the bound precursor to the saddle", "eV": {"r²SCAN+rVV10": 0.7, "HSE06-D3(BJ)": 0.72, "optB88-vdW": 0.94, "rev-vdW-DF2": 0.91, "ωB97M-V": 0.67}, "agreement": "The slab's 5 methods with dispersion span 0.27 eV, or 39% of r²SCAN+rVV10's value."}, {"quantity": "reaction energy with all the products on the surface, from the layer and the gas apart", "eV": {"r²SCAN+rVV10": -1.21, "HSE06-D3(BJ)": -1.12, "optB88-vdW": -1.32, "rev-vdW-DF2": -0.81, "ωB97M-V": -1.52}, "agreement": "The slab's 5 methods with dispersion agree on the sign, and span 0.71 eV, or 59% of r²SCAN+rVV10's value."}, {"quantity": "reaction energy with its last product in the gas, from the layer and the gas apart", "eV": {"r²SCAN+rVV10": -0.35, "HSE06-D3(BJ)": -0.43, "optB88-vdW": -0.44, "rev-vdW-DF2": -0.15, "ωB97M-V": -0.48}, "agreement": "The slab's 5 methods with dispersion agree on the sign, and span 0.33 eV, or 94% of r²SCAN+rVV10's value."}], "states": [{"state": "the reaction's top", "energy_eV": -0.25, "lengths_Å": {"H120–N182": 1.36, "Hf180–N106": 2.44, "N106–H120": 1.26, "Hf180–N182": 2.24}, "height_of_its_Hf_above_the_undisturbed_layer's_highest_heavy_atom_Å": -4.2, "bonded_neighbours_Å": {"N106": "H120 1.26, C107 1.47, Si62 1.71, Hf180 2.44", "H120": "N106 1.26, Hf180 2.22", "Hf180": "N200 2.06, N191 2.07, N209 2.10, N182 2.24, N106 2.44, N94 2.53, H120 2.22", "N182": "C181 1.46, C183 1.46, Hf180 2.24"}, "bader_charges_e": {"N106": -1.72, "H120": 0.46, "Hf180": 2.49, "N182": -1.23}, "gap_eV": {"r²SCAN+rVV10": 3.72, "HSE06-D3(BJ)": 4.17}, "dipole_e_Å": 0.33}, {"state": "the products on the surface", "energy_eV": -1.21, "lengths_Å": {"H120–N182": 1.02, "Hf180–N106": 2.2, "N106–H120": 2.61, "Hf180–N182": 2.47}, "height_of_its_Hf_above_the_undisturbed_layer's_highest_heavy_atom_Å": -4.3, "bonded_neighbours_Å": {"N106": "C107 1.46, Si62 1.68, Hf180 2.20", "H120": "N182 1.02", "Hf180": "N200 2.10, N209 2.10, N191 2.10, N106 2.20, N94 2.45, N182 2.47", "N182": "H120 1.02, C183 1.47, C181 1.47, Hf180 2.47"}, "bader_charges_e": {"N106": -1.78, "H120": 0.39, "Hf180": 2.5, "N182": -1.1}, "gap_eV": {"r²SCAN+rVV10": 3.65, "HSE06-D3(BJ)": 4.12}, "dipole_e_Å": 0.32}, {"state": "the surface without what leaves", "energy_eV": -0.35, "lengths_Å": {"Hf180–N106": 2.14}, "height_of_its_Hf_above_the_undisturbed_layer's_highest_heavy_atom_Å": -4.5, "bonded_neighbours_Å": {"N106": "C107 1.46, Si62 1.68, Hf180 2.14", "Hf180": "N200 2.03, N209 2.06, N191 2.09, N106 2.14, N94 2.36"}, "bader_charges_e": {"N106": -1.79, "Hf180": 2.44}, "gap_eV": {"r²SCAN+rVV10": 3.48, "HSE06-D3(BJ)": 3.98}, "dipole_e_Å": 0.34}], "positions_Å": {"the reaction's top": "Si62 5.74 1.08 13.66; N94 6.06 2.74 14.20; N106 5.38 0.52 15.24; C107 5.07 -0.80 15.80; H120 4.53 1.31 15.72; Hf180 6.29 2.27 16.67; C181 3.11 1.58 17.46; N182 4.05 2.25 16.58; C183 3.46 3.38 15.88; H184 2.45 2.31 17.94; H185 2.47 0.84 16.94; H186 3.63 1.04 18.26; H187 3.05 3.12 14.90; H188 4.18 4.19 15.73; H189 2.65 3.82 16.49; C190 6.89 4.94 18.13; N191 6.68 4.30 16.83; C192 6.50 5.34 15.86; H193 7.25 4.22 18.87; H194 7.64 5.74 18.06; H195 5.97 5.39 18.52; H196 7.35 6.04 15.89; H197 5.59 5.95 16.04; H198 6.45 4.96 14.84; C199 5.26 2.66 19.56; N200 6.19 1.95 18.70; C201 7.04 1.11 19.52; H202 4.61 3.32 18.98; H203 5.79 3.29 20.30; H204 4.64 1.96 20.14; H205 7.65 0.45 18.90; H206 7.72 1.71 20.15; H207 6.44 0.49 20.20; C208 8.55 -0.03 16.04; N209 8.14 1.30 16.45; C210 9.15 1.92 17.30; H211 7.72 -0.56 15.56; H212 9.40 -0.05 15.33; H213 8.87 -0.64 16.90; H214 9.55 1.19 18.03; H215 10.01 2.33 16.75; H216 8.73 2.75 17.87"}, "notes_on_the_results": {"doubts": ["Its saddle wasn't followed down to the reactants and the products.", "The search met a form of the layer that lies 0.24 eV below the one that it was given, and its energies count from that."]}}], "not_searched": ["The clean face's reaction Hf(NMe₂)₄ → HfC₈H₂₄N₄*, with new covalent bonds, with further changes of bonds wasn't searched here."], "rates": {"celsius": [150, 250, 350], "gas_pressure_Pa": 10, "log10_collisions_with_a_site_per_second": [4.1, 4.1, 4.0], "the_whole_molecule": {"vibrations": "estimated", "entropy_of_adsorption_J_per_mol_K_at_250_C_and_1_bar": -268, "desorption": {"log10_rate_constant_per_second": {"r²SCAN+rVV10": [11.4, "at once", "at once"], "rev-vdW-DF2": ["at once", "at once", "at once"], "optB88-vdW": [7.5, 10.3, 12.1], "HSE06-D3(BJ)": [12.6, "at once", "at once"], "ωB97M-V": [9.9, 12.2, "at once"]}}, "log10_share_of_sites_taken_if_it_did_not_react": {"r²SCAN+rVV10": [-7.2, -9.3, -10.7], "rev-vdW-DF2": [-9.1, -10.9, -12.0], "optB88-vdW": [-3.4, -6.2, -8.1], "HSE06-D3(BJ)": [-8.4, -10.3, -11.5], "ωB97M-V": [-5.7, -8.1, -9.7], "spread": [5.7, 4.7, 3.9]}}, "reactions": [{"equation": "N–H* + Hf(NMe₂)₄ → N–Hf(NMe₂)₃* + HNMe₂"}, {"equation": "[C₉H₂₁NO₃Si]H* + Hf(NMe₂)₄ → [C₉H₂₁NO₃Si]Hf(NMe₂)₃* + HNMe₂, where the inhibitor's group is in square brackets", "vibrations": "calculated and estimated", "over_its_transition_state_from_the_bound_molecule": {"log10_prefactor_per_second_at_250_C": 10.2, "arrhenius_activation_energy_eV_at_250_C": {"r²SCAN+rVV10": 0.7, "rev-vdW-DF2": 0.91, "optB88-vdW": 0.93, "HSE06-D3(BJ)": 0.71, "ωB97M-V": 0.66}, "log10_rate_constant_per_second": {"r²SCAN+rVV10": [1.9, 3.5, 4.5], "rev-vdW-DF2": [-0.6, 1.5, 2.8], "optB88-vdW": [-0.9, 1.2, 2.6], "HSE06-D3(BJ)": [1.7, 3.3, 4.4], "ωB97M-V": [2.3, 3.8, 4.8], "spread": [3.2, 2.6, 2.2]}}, "log10_reverse_rate_constant_per_second": {"r²SCAN+rVV10": [3.5, 5.6, 6.9], "rev-vdW-DF2": [3.9, 5.9, 7.2], "optB88-vdW": [3.2, 5.3, 6.7], "HSE06-D3(BJ)": [3.2, 5.3, 6.7], "ωB97M-V": [1.8, 4.1, 5.7], "spread": [2.1, 1.8, 1.5]}, "desorption_of_its_by_product": {"log10_prefactor_per_second_at_250_C": 19.9, "arrhenius_activation_energy_eV_at_250_C": {"r²SCAN+rVV10": 0.73, "optB88-vdW": 0.75, "ωB97M-V": 0.91}, "log10_rate_constant_per_second": {"r²SCAN+rVV10": [11.2, 12.8, "at once"], "rev-vdW-DF2": ["at once", "at once", "at once"], "optB88-vdW": [10.9, 12.6, "at once"], "HSE06-D3(BJ)": ["at once", "at once", "at once"], "ωB97M-V": [9.0, 11.1, 12.5]}}, "log10_chance_that_a_colliding_molecule_reacts_before_it_leaves": {"r²SCAN+rVV10": [-9.5, -10.0, -10.2], "rev-vdW-DF2": [-13.9, -13.5, -13.2], "optB88-vdW": [-8.5, -9.1, -9.5], "HSE06-D3(BJ)": [-10.9, -11.0, -11.1], "ωB97M-V": [-7.6, -8.4, -8.9], "spread": [6.3, 5.1, 4.3]}, "log10_rate_per_site_per_second_if_it_were_the_only_reaction": {"r²SCAN+rVV10": [-5.4, -5.9, -6.2], "rev-vdW-DF2": [-9.8, -9.4, -9.1], "optB88-vdW": [-4.3, -5.0, -5.5], "HSE06-D3(BJ)": [-6.7, -7.0, -7.1], "ωB97M-V": [-3.5, -4.3, -4.9], "spread": [6.3, 5.1, 4.2]}}]}}, "on_the_layer_with_one_molecule_missing": {"the_layer_alone": {"room_above_the_roomiest_site_Å": 4.6, "gap_eV": {"r²SCAN+rVV10": 3.82, "HSE06-D3(BJ)": 4.35}, "band_edges_from_the_vacuum_eV": {"r²SCAN+rVV10": {"highest_filled": -4.3, "lowest_empty": -0.49}, "HSE06-D3(BJ)": {"highest_filled": -4.93, "lowest_empty": -0.58}}, "dipole_e_Å": 0.65}, "binding": {"value": {"quantity": "adsorption energy of the whole precursor, which is negative where it binds", "eV": {"r²SCAN+rVV10": -1.08, "HSE06-D3(BJ)": -1.02, "optB88-vdW": -1.21, "rev-vdW-DF2": -0.73, "ωB97M-V": -1.31}, "agreement": "The slab's 5 methods with dispersion agree on the sign, and span 0.58 eV, or 54% of r²SCAN+rVV10's value."}, "held_by": "bonding of its Hf to the face's N and hydrogen bonding of its N to the face's H", "shortest_distances_Å": {"its N to the face's H": 2.01, "its Hf to the face's N": 2.45}, "height_of_its_Hf_above_the_undisturbed_layer's_highest_heavy_atom_Å": -4.7, "bader_charge_of_the_bound_molecule_e": -0.02}, "reactions": [{"sort": "exchange of its NMe₂ with the face's N–H", "equation": "N–H* + Hf(NMe₂)₄ → N–Hf(NMe₂)₃* + HNMe₂"}, {"sort": "an attack at the inhibitor's own N–H", "equation": "[C₉H₂₁NO₃Si]H* + Hf(NMe₂)₄ → [C₉H₂₁NO₃Si]Hf(NMe₂)₃* + HNMe₂"}], "not_searched": ["The clean face's reaction Hf(NMe₂)₄ → HfC₈H₂₄N₄*, with new covalent bonds, with further changes of bonds wasn't searched here."], "rates": {"celsius": [150, 250, 350], "gas_pressure_Pa": 10, "log10_collisions_with_a_site_per_second": [4.1, 4.1, 4.0], "the_whole_molecule": {"vibrations": "estimated", "entropy_of_adsorption_J_per_mol_K_at_250_C_and_1_bar": -316, "desorption": {"log10_rate_constant_per_second": {"r²SCAN+rVV10": [12.4, "at once", "at once"], "rev-vdW-DF2": ["at once", "at once", "at once"], "optB88-vdW": [10.8, "at once", "at once"], "HSE06-D3(BJ)": ["at once", "at once", "at once"], "ωB97M-V": [9.6, 12.5, "at once"]}}, "log10_share_of_sites_taken_if_it_did_not_react": {"r²SCAN+rVV10": [-8.3, -10.6, -12.2], "rev-vdW-DF2": [-12.5, -14.0, -15.1], "optB88-vdW": [-6.7, -9.4, -11.1], "HSE06-D3(BJ)": [-8.9, -11.2, -12.7], "ωB97M-V": [-5.5, -8.4, -10.3], "spread": [7.0, 5.6, 4.8]}}, "reactions": [{"equation": "N–H* + Hf(NMe₂)₄ → N–Hf(NMe₂)₃* + HNMe₂"}, {"equation": "[C₉H₂₁NO₃Si]H* + Hf(NMe₂)₄ → [C₉H₂₁NO₃Si]Hf(NMe₂)₃* + HNMe₂, where the inhibitor's group is in square brackets", "vibrations": "estimated", "over_its_transition_state_from_the_bound_molecule": {"log10_prefactor_per_second_at_250_C": 14.6, "log10_rate_constant_per_second": {"r²SCAN+rVV10": [-4.2, -0.6, 1.8], "rev-vdW-DF2": [-2.5, 0.8, 3.0], "optB88-vdW": [-3.4, 0.0, 2.4], "HSE06-D3(BJ)": [-4.4, -0.8, 1.7], "ωB97M-V": [-6.5, -2.5, 0.3], "spread": [4.0, 3.3, 2.7]}}, "log10_rate_per_site_per_second_if_it_were_the_only_reaction": {"r²SCAN+rVV10": [-12.5, -11.3, -10.4], "rev-vdW-DF2": [-15.0, -13.3, -12.1], "optB88-vdW": [-10.1, -9.3, -8.8], "HSE06-D3(BJ)": [-13.3, -12.0, -11.0], "ωB97M-V": [-12.0, -10.9, -10.1], "spread": [4.9, 4.0, 3.3]}}]}}, "run_times": ["annealing of the layer with the learned potential PET-MAD and D3(BJ), 2 runs (142 to 179 atoms): 1,279 to 1,870 s each on 16 vCPUs (AMD EPYC).", "search for the precursor's poses on the layer with the learned potential PET-MAD and D3(BJ), 2 runs (179 to 216 atoms): 996 to 1,494 s each on 16 vCPUs (AMD EPYC).", "search for the precursor's reaction in the layer with the learned potential PET-MAD and D3(BJ), 4 runs (179 to 216 atoms): 4,478 to 7,903 s each on 16 vCPUs (AMD EPYC).", "r²SCAN+rVV10 relaxation of a molecule in the DFT code, with the learned potential PET-MAD choosing the steps (37 atoms): 101 s on 16 vCPUs (AMD EPYC).", "r²SCAN+rVV10 single point of a molecule in the DFT code, with a search for lower electronic states (37 atoms): 54 s on 16 vCPUs (AMD EPYC).", "r²SCAN+rVV10 relaxation, with the learned potential PET-MAD choosing the steps, 23 runs (142 to 216 atoms): 27 to 514 s each on 16 vCPUs (AMD EPYC, Intel Xeon).", "anneals by molecular dynamics, and relaxations with a learned potential, and not DFT, 6 runs (179 to 216 atoms): 159 to 194 s each on one shared H100.", "r²SCAN+rVV10 single point, with a search for lower electronic states, 18 runs (142 to 216 atoms): 77 to 383 s each on 16 vCPUs (AMD EPYC, Intel Xeon).", "r²SCAN+rVV10 search for a saddle in the DFT code, with the learned potential PET-MAD choosing the steps, 7 runs (179 to 216 atoms): 160 to 615 s each on 16 vCPUs (AMD EPYC, Intel Xeon).", "r²SCAN+rVV10 relaxation of a molecule in the DFT code, with the learned potential PET-MAD choosing the steps (10 atoms): 20 s on 8 vCPUs (AMD EPYC).", "r²SCAN+rVV10 single point of a molecule in the DFT code, with a search for lower electronic states (10 atoms): 21 s on 8 vCPUs (AMD EPYC).", "rev-vdW-DF2 single point, with a search for lower electronic states, 4 runs (142 to 216 atoms): 45 to 204 s each on 16 vCPUs (AMD EPYC, Intel Xeon).", "optB88-vdW single point, with a search for lower electronic states, 4 runs (142 to 216 atoms): 45 to 78 s each on 16 vCPUs (AMD EPYC, Intel Xeon).", "HSE06-D3(BJ) single point, with a search for lower electronic states, 4 runs (142 to 216 atoms): 307 to 632 s each on 16 vCPUs (Intel Xeon).", "ωB97M-V single point, with a search for lower electronic states, 4 runs (142 to 216 atoms): 561 to 2,451 s each on 16 vCPUs (AMD EPYC, Intel Xeon).", "rev-vdW-DF2 single point of a molecule in the DFT code, with a search for lower electronic states (37 atoms): 31 s on 16 vCPUs (AMD EPYC).", "optB88-vdW single point of a molecule in the DFT code, with a search for lower electronic states (37 atoms): 23 s on 16 vCPUs (AMD EPYC).", "HSE06-D3(BJ) single point of a molecule in the DFT code, with a search for lower electronic states (37 atoms): 22 s on one H200.", "ωB97M-V single point of a molecule in the DFT code, with a search for lower electronic states (37 atoms): 55 s on one H200.", "rev-vdW-DF2 single point of a molecule in the DFT code, with a search for lower electronic states (10 atoms): 14 s on 8 vCPUs (AMD EPYC).", "optB88-vdW single point of a molecule in the DFT code, with a search for lower electronic states (10 atoms): 15 s on 8 vCPUs (AMD EPYC).", "HSE06-D3(BJ) single point of a molecule in the DFT code, with a search for lower electronic states (10 atoms): 18 s on 8 vCPUs (AMD EPYC).", "ωB97M-V single point of a molecule in the DFT code, with a search for lower electronic states (10 atoms): 42 s on 8 vCPUs (AMD EPYC).", "rev-vdW-DF2 single points on 7 structures in the DFT code, with a search for lower electronic states, 2 runs (179 to 216 atoms): 760 to 1,440 s each on 16 vCPUs (Intel Xeon).", "optB88-vdW single points on 7 structures in the DFT code, with a search for lower electronic states, 2 runs (179 to 216 atoms): 914 to 962 s each on 16 vCPUs (Intel Xeon).", "HSE06-D3(BJ) single points on 7 structures in the DFT code, with a search for lower electronic states, 2 runs (179 to 216 atoms): 2,054 to 3,968 s each on 16 vCPUs (Intel Xeon).", "ωB97M-V single points on 7 structures in the DFT code, with a search for lower electronic states, 2 runs (179 to 216 atoms): 16,533 to 19,715 s each on 16 vCPUs (Intel Xeon).", "r²SCAN+rVV10 force constants by finite differences in the DFT code, 16 runs (37 to 216 atoms): 619 to 2,717 s each on 16 vCPUs (AMD EPYC, Intel Xeon).", "search for the precursor's way in between the inhibitors with the learned potential PET-MAD and D3(BJ) (216 atoms): 2,832 s on 16 vCPUs (Intel Xeon)."]}